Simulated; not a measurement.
{"material": "P4/nmm LaOCl(001) on Pm-3m NiAl(110)", "what": "A dielectric film's permittivity, and the inverse capacitance of its ideal interface, calculated in r²SCAN+rVV10", "check_against_measurements": "The interface capacitance from this method failed its check against measurements, so it is only an ideal, abrupt interface's and shouldn't be taken for a real device's. On six measured capacitors it did worse than guessing, being about 60 m²/F too low for two of amorphous Al₂O₃, for which sapphire stood in, and from 7 too low to 9 too high for the others. The permittivities were far better than guessing, but also missed the bars that were set beforehand: the static one through a few crystals with soft modes, and the electronic one narrowly.", "cell": {"method": "Both lattices are from r²SCAN+rVV10 in VASP, and the electrode is strained to fit the film. This is the pair's smallest fit, whose faces needn't be those that would grow. The learned potential PET-MAD, with D3's dispersion, relaxed 32 placings and chose the endings and how the two lie. r²SCAN+rVV10 in our DFT code then relaxed the stack to 0.01 eV/Å, within any symmetry that it nearly had, and with the electrode's last 3 Å held where that potential left it. The DFT runs have no spin. It wasn't searched for unstable modes, and nothing tests whether the two would react.", "film": {"bulk_lattice_lengths_A": [4.099, 4.099, 6.889], "atoms": 60, "thickness_between_outer_atoms_A": 32.8, "plane_at_the_interface_before_relaxing": "2 Cl"}, "electrode": {"bulk_lattice_lengths_A": [2.857, 2.857, 2.857], "atoms": 30, "thickness_between_outer_atoms_A": 8.4, "plane_at_the_interface_before_relaxing": "3 Ni and 3 Al", "strain_in_the_plane": "+1.4% and −4.4%"}, "shortest_distance_across": "3.15 Å, from the electrode's Al to the film's Cl"}, "definitions": "The permittivity is along the film's normal. For a film of thickness t, 1/C per area is t/(ε ε₀) plus this one interface's inverse capacitance, and a capacitor's other interface adds its own. t counts from where the film would begin if all its atoms had the density of its middle, and each Å by which that plane is moved into the film adds 11.29/ε m²/F. A negative value only means that the film acts thinner than t. The added oxide thickness is the same quantity in Å of SiO₂. The electrode's imperfect screening is included. A small part of that, the Fermi level's rise within its bands, was worked out from its levels outside the program. Here t counts from 2.17 Å above the electrode's highest atom. Our DFT code's own output counts t from the input's dielectric_boundary, midway between the two sides, and lacks that small part, so it prints another value.", "with_relaxed_ions": {"method": "r²SCAN+rVV10, on 6×3 k-points with 0.15 eV of Gaussian smearing. A charged sheet over the film draws in 3×10¹² electrons per cm², and the values come from a straight line through the potential's change in the film. The ions relax in its field, at 0 K, with the film free along its normal and in shear but clamped in its plane. Constant forces cancel those that the first relaxation left.", "program": "Our DFT code (PAW, 500 eV)", "known_error": "The permittivity was a median of 4% from measurements at room temperature, on 39 crystals, but four of the five measured above 30 came out 18 to 110% too high. The inverse capacitance failed its check, and in trials on about 40 stacks a thicker film, a tighter relaxation or an electrode's finer k-mesh moved it by up to 0.8 m²/F, but for one that then fell into another structure.", "errors_from_the_lines_bend_and_any_leak_alone": {"permittivity": 0.03, "inverse_capacitance_m2_per_F": 0.06}, "static_permittivity": 10.5, "inverse_interface_capacitance_m2_per_F": 2.9, "added_oxide_thickness_A": 1.0}, "with_frozen_ions": {"method": "r²SCAN+rVV10, on 6×3 k-points with 0.15 eV of Gaussian smearing. A charged sheet over the film draws in 3×10¹² electrons per cm², and the values come from a straight line through the potential's change in the film. The ions are frozen.", "program": "Our DFT code (PAW, 500 eV)", "known_error": "The permittivity was 5% too high on average, against 36 measured crystals. This inverse capacitance wasn't compared with measurements. A k-mesh twice as fine moved it by up to 0.3 m²/F on ten electrodes. VASP repeated it within 0.5 on five of the six stacks that had a value in both codes.", "errors_from_the_lines_bend_and_any_leak_alone": {"permittivity": 0.002, "inverse_capacitance_m2_per_F": 0.03}, "electronic_permittivity": 3.95, "inverse_interface_capacitance_m2_per_F": 5.0, "added_oxide_thickness_A": 1.7}, "bulk_crystal": {"method": "The dielectric response of the film's bulk crystal in r²SCAN+rVV10, along the film's normal, at 0 K and in a fixed cell", "program": "our DFT code", "known_error": "Against measurements, the electronic value was 5% too high on average (41 crystals). The static one was a median of 5% off (43), but up to 60% too high where a mode is soft, and over three times too high in rutile.", "pressure_at_this_lattice_GPa": 0.2, "static_permittivity": 10.5, "electronic_permittivity": 3.95}, "structure": {"about": "As relaxed above. The first 60 atoms are the film's.", "cell_in_the_plane_A": [[4.099, 0.0], [0.0, 8.198]], "symbols": "Cl La O O La Cl Cl La O O La Cl Cl La O O La Cl Cl La O O La Cl Cl La O O La Cl Cl La O O La Cl Cl La O O La Cl Cl La O O La Cl Cl La O O La Cl Cl La O O La Cl Ni Al Ni Al Ni Al Ni Al Ni Al Ni Al Ni Al Ni Al Ni Al Ni Al Ni Al Ni Al Ni Al Ni Al Ni Al", "positions_A": "2.05 0.01 50.27; 0.00 2.06 48.87; 0.00 0.01 47.66; 2.05 2.06 47.66; 2.05 0.01 46.45; 0.00 2.06 45.11; 2.05 0.01 43.30; 0.00 2.06 41.97; 0.00 0.01 40.75; 2.05 2.06 40.75; 2.05 0.01 39.54; 0.00 2.06 38.21; 2.05 0.01 36.40; 0.00 2.06 35.07; 0.00 0.01 33.85; 2.05 2.06 33.85; 2.05 0.01 32.64; 0.00 2.06 31.30; 2.05 0.01 29.49; 0.00 2.06 28.16; 0.00 0.01 26.94; 2.05 2.06 26.95; 2.05 0.01 25.73; 0.00 2.06 24.40; 2.05 0.01 22.59; 0.00 2.06 21.25; 0.00 0.01 20.05; 2.05 2.06 20.04; 2.05 0.01 18.82; 0.00 2.04 17.49; 2.05 4.11 50.27; 0.00 6.16 48.87; 0.00 4.11 47.66; 2.05 6.16 47.66; 2.05 4.11 46.45; 0.00 6.16 45.11; 2.05 4.11 43.30; 0.00 6.16 41.97; 0.00 4.11 40.75; 2.05 6.16 40.75; 2.05 4.11 39.54; 0.00 6.16 38.21; 2.05 4.11 36.40; 0.00 6.16 35.07; 0.00 4.11 33.85; 2.05 6.16 33.85; 2.05 4.11 32.64; 0.00 6.16 31.30; 2.05 4.11 29.49; 0.00 6.16 28.16; 0.00 4.11 26.95; 2.05 6.16 26.95; 2.05 4.11 25.73; 0.00 6.16 24.40; 2.05 4.11 22.58; 0.00 6.16 21.25; 0.00 4.11 20.03; 2.05 6.16 20.04; 2.05 4.11 18.82; 0.00 6.18 17.49; 2.05 2.74 6.14; 0.00 4.11 6.00; 0.00 2.74 8.15; 2.05 4.11 8.11; 2.05 2.74 10.17; 0.00 4.11 10.20; 0.00 2.74 12.25; 2.05 4.11 12.22; 2.05 2.75 14.18; 0.00 4.11 14.37; 2.05 5.48 6.14; 0.00 6.84 6.00; 0.00 5.48 8.15; 2.05 6.84 8.11; 2.05 5.48 10.17; 0.00 6.84 10.19; 0.00 5.48 12.25; 2.05 6.84 12.23; 2.05 5.47 14.18; 0.00 6.85 14.42; 2.05 0.01 6.14; 0.00 1.38 6.00; 0.00 0.01 8.15; 2.05 1.38 8.11; 2.05 0.01 10.17; 0.00 1.38 10.19; 0.00 0.01 12.24; 2.05 1.37 12.23; 2.05 0.01 14.19; 0.00 1.37 14.42"}, "run_times": ["structure search with the learned potential PET-MAD and D3 (90 atoms): 121 s on 16 vCPUs (AMD EPYC).", "r²SCAN+rVV10 relaxation of the stack in our DFT code (90 atoms): 208 s on 16 vCPUs (AMD EPYC).", "r²SCAN+rVV10 gating of the stack with frozen ions in our DFT code (90 atoms): 401 s on 16 vCPUs (AMD EPYC).", "r²SCAN+rVV10 gating of the stack with relaxed ions in our DFT code (90 atoms): 2,045 s on 16 vCPUs (AMD EPYC).", "r²SCAN+rVV10 dielectric response of the bulk crystal in our DFT code (6 atoms): 34 s on 16 vCPUs (AMD EPYC)."]}